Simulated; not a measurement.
{"formula": "HgInAsSe", "space_group": "R3m", "property": "point defect", "of": {"defect": "Se vacancy"}, "method": {"name": "r²SCAN+rVV10 supercell at one k-point, searched from several starting structures in PBEsol, corrected for its size, and set against HSE06's band edges", "program": "VASP 6.6.1, with our DFT code for the band edges and the permittivity, and pydefect 0.10.1 for the correction", "known_error": "Seven anion vacancies' levels were 0.6 eV from measured ones on average; formation energies were 0.5 eV off for Schottky and Frenkel pairs, nearly all in halides, and a like calculation of neutral oxygen vacancies was 0.8 eV off; those tests had no host whose gap r²SCAN closes."}, "notes": ["Charges from +2 to 0 were calculated, in a supercell of 48 atoms whose images lie 11.4 Å apart. There, at one mean-value k-point, away from Γ, VASP relaxed eight defect structures with PBEsol, and then, with r²SCAN+rVV10, the best at each charge that the defect held. A relaxation stops, often at its first step in the second functional, once it is predicted to gain under 4 meV more in the first or 8 meV in the second, and that gain is counted. One that runs out of steps may have up to 50 meV left. The size correction (after Kumagai and Oba) uses a static permittivity of 16.0 to 18.5 by axis, from our DFT code's perturbation theory with r²SCAN. That functional gives this crystal next to no gap, so the permittivity is a rough one, from a coarse k-mesh that avoids the points of high symmetry."], "caution": "Some of these results are doubtful; see the notes after them.", "structure": {"cell": {"a": 4.311, "c": 21.274}, "sites": [["Hg", "3a", 0, 0, 0], ["In", "3a", 0, 0, 0.4926], ["As", "3a", 0, 0, 0.1207], ["Se", "3a", 0, 0, 0.6159]], "relaxed_in": "r²SCAN+rVV10", "starting_structure": "a calculated one, made by putting other elements into a structure from the Materials Project or the Crystallography Open Database and relaxing it with the learned potential PET-OMat"}, "values": {"host_band_gap_eV": 0.2, "stable_charges": [2, 1, 0], "further_charges_may_be_stable": true, "transition_levels": [{"charges": "+2/+1", "above_valence_band_eV": 0.19, "below_conduction_band_eV": 0.01, "kind": "shallow donor"}, {"charges": "+1/0", "above_valence_band_eV": 0.2, "below_conduction_band_eV": 0.0, "kind": "shallow donor"}], "formation_energy_with_fermi_level_at_valence_band_top_eV": {"+2": 0.59, "+1": 0.79, "0": 0.99}, "formation_energy_with_fermi_level_in_mid_gap_eV": 0.8, "growth_for_these_energies": {"favours_the_defect": "most", "chemical_potentials_from_elements_at_0_K_eV": {"Se": -0.65}, "in_equilibrium_with": ["the phases into which the crystal would decompose, in its place", "elemental As", "elemental Hg", "solid InAs from the Materials Project", "solid HgIn₃AsSe₄ (structure by analogy)"]}}, "ground_state": {"method": "r²SCAN+rVV10", "program": "our DFT code", "energy_above_hull_meV_per_atom": 24, "magnetic_order": "none"}, "notes_on_the_results": {"notes": ["Aligned by the mean electrostatic potential, HSE06's valence-band top lies 0.18 eV below r²SCAN+rVV10's, and its conduction-band bottom 0.03 eV above r²SCAN+rVV10's, whose gap is 0.00 eV with the supercell's settings. Since its bands meet or nearly do, r²SCAN+rVV10's edges needn't be the same states as HSE06's, so whatever rests on them is rough. Spin–orbit coupling is left out, and may narrow that gap by up to a few tenths of an eV. Unless it is said below, a deep level stays put while those edges move, so its depth changes by that edge's shift.", "The level (+2/+1) is shallow: no deeper state of its electron was found by a search that began in PBEsol, and a hydrogen-like model with a calculated band mass of 0.064 free-electron masses binds it by roughly 0.011 eV. The level (+1/0) is shallow: no deeper state of its electron was found by a search that began in PBEsol, and a hydrogen-like model with a calculated band mass of 0.064 free-electron masses binds it by under 0.01 eV.", "At a charge of +2, its nearest In (at first 2.62 Å away) moves about 0.5 Å outwards, and its 3 nearest Hg (at first 2.71 Å away) move about 0.5 Å outwards.", "At a charge of 0 it or the atoms near it can rearrange, but the best such structure that was found misses being stable by 0.16 eV where it comes nearest: one Hg atom nearby moves 1.2 Å towards the site, and then has 1 In at 2.88 Å, 1 As at 2.89 Å and 2 Se at 3.06 Å.", "These energies put the crystal 24 meV per atom above its competing phases of other formulas, which is within the functional's error, so it is taken as level with them, which narrows the chemical potentials' range or fixes them.", "No run was made at a negative charge, since the search stops where PBEsol shows no level of the defect's own for more electrons, so such a state isn't ruled out.", "With so narrow a gap in r²SCAN the bands are far from parabolic, so the band mass is rough, and so is a shallow level's depth. Only the nearest neighbours are listed, so longer bonds may be left out.", "The remaining notes are on the crystal's structure and ground state.", "The ground state's bands, in r²SCAN+rVV10, touch or overlap only slightly, and that functional can close a real gap."]}, "run_times": {"this_property": ["Our DFT code, r²SCAN single point, 2 runs (4 atoms): 4 s (108 k-points) and 31 s (2,048 k-points) on 4 vCPUs (AMD EPYC).", "Our DFT code, r²SCAN single point with band energies, 2 runs (4 atoms, 500 k-points): 13 s (bands at 3 k-points) and 22 s (bands at 213 k-points) on 4 vCPUs (AMD EPYC).", "Our DFT code, r²SCAN single point with band energies (4 atoms, 500 k-points, bands at 663 k-points): 14 s on 16 vCPUs (AMD EPYC).", "Our DFT code, HSE06 single point (4 atoms, 196 k-points): 37 s on 16 vCPUs (AMD EPYC).", "Our DFT code, HSE06 single point with band energies, 2 runs (4 atoms, 196 k-points, bands at 3 k-points): 47 to 57 s each on 16 vCPUs (AMD EPYC).", "Our DFT code, r²SCAN single point with band energies (4 atoms, 196 k-points, bands at 4 k-points): 4 s on 4 vCPUs (AMD EPYC).", "Our DFT code, r²SCAN DFPT permittivity and Born charges with their ground state (4 atoms, 64 k-points): 82 s on 4 vCPUs (AMD EPYC).", "Our DFT code, r²SCAN DFPT Γ-point phonons with their ground state (4 atoms, 64 k-points): 3.2 min on 4 vCPUs (AMD EPYC).", "pydefect, finite-size charge corrections, 6 runs: 2 s each on 4 vCPUs (AMD EPYC), summing to 12 s.", "Its runs, timed or not, include those on the perfect crystal, and any on an element, but not those behind its hull of competing phases."]}}